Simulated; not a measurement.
{"formula": "AuAsF6", "space_group": "Ia-3", "property": "electronic permittivity and Born charges", "method": {"name": "HSE06 perturbation theory, with the ions held, on the structure from r²SCAN", "program": "dft", "known_error": "In our tests of HSE06 on 19 crystals without moments, the electronic permittivity was typically 2% from the measured one, and at worst 35% too low."}, "notes": ["The indices and the reflectance, at normal incidence, hold well below the gap and above the vibrations, and the polarisability is by Clausius and Mossotti's relation.", "Tensors have x along a and y in the plane of a and b, and a Born tensor is that of the atom at its site's listed position, with a row for each direction of the field.", "The structure's stability wasn't tested in HSE06.", "The values leave out spin–orbit coupling.", "The remaining notes are on the crystal's structure and ground state.", "With spin–orbit coupling a gap in r²SCAN is usually too narrow, so it needn't be nearer the real one than the gap without."], "caution": "Some of these results are doubtful; see the notes after them.", "values": {"electronic_permittivity": 2.46, "refractive_index": 1.57, "principal_refractive_indices": [1.569, 1.569, 1.569], "birefringence": 0.0, "reflectance_below_the_gap": 0.049, "electronic_polarisability_Å3_per_formula_unit": 8.4, "electronic_permittivity_tensor": [[2.46, 0, 0], [0, 2.46, 0], [0, 0, 2.46]], "born_charges_e": [{"site": "Au", "mean": 1.56, "tensor": [[1.56, -0.18, -0.13], [-0.13, 1.56, -0.18], [-0.18, -0.13, 1.56]]}, {"site": "As", "mean": 4.35, "tensor": [[4.35, -0.16, 0.03], [0.03, 4.35, -0.16], [-0.16, 0.03, 4.35]]}, {"site": "F", "mean": -0.98, "tensor": [[-1.11, -0.36, 0.25], [-0.37, -0.95, 0.22], [0.32, 0.26, -0.89]]}]}, "structure": {"cell": {"a": 9.504}, "sites": [["Au", "8a", 0, 0, 0], ["As", "8b", 0.25, 0.25, 0.25], ["F", "48e", 0.1116, 0.1443, 0.3084]], "relaxed_in": "r²SCAN", "starting_structure": "a calculated one from the Open Quantum Materials Database"}, "ground_state": {"method": "r²SCAN", "program": "dft", "energy_above_hull_meV_per_atom": 63, "magnetic_order": "none"}, "notes_on_the_results": {"notes": ["Where the gap without exact exchange is narrow or closed, as it is here, HSE06's electronic permittivity can be far off.", "The remaining notes are on the crystal's structure and ground state.", "The ground state's band edges weren't searched for again with spin–orbit coupling, so its gap with that may be too wide.", "In our tests on compounds of Rh, Ir, Pd, Pt or Au with oxygen or a halogen, so narrow a gap in r²SCAN was typically 45 to 65% narrower than HSE06's, which may itself be too wide."]}, "run_times": {"this_property": ["HSE06 single point (32 atoms, 3×3×3 k-mesh): 68 s on 16 vCPUs (Intel Xeon).", "HSE06 DFPT permittivity and Born charges with their ground state (32 atoms, 3×3×3 k-mesh, further k-points of its own for the field's response): 2.9 min on 32 vCPUs (Intel Xeon).", "Together these used 1.8 vCPU-hours."]}}